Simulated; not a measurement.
{"formula": "ZrTe2S6", "space_group": "C2/m", "property": "refractive index and optical absorption", "method": {"name": "r²SCAN+rVV10 by independent particles, moved to HSE06's gap, without excitons, local fields, phonons or spin–orbit coupling", "program": "dft", "known_error": "In our tests on 54 crystals with direct gaps over 1.2 eV, it missed the refractive index measured below the gap by 3% on average, while Abbe numbers were about a quarter too high, and absorption near the edge was often only half the measured."}, "notes": ["Local fields would lower the index and the absorption most for light polarised perpendicular to its layers. In our tests on four layered semiconductors, that index less the one within the layers was 0.2 to 0.6 too high, so a large birefringence may be half the real one, and a small one many times too small or of the wrong sign. If p, d or f levels of Te form a band edge, spin–orbit coupling mixes them, which can brighten a weak or forbidden transition, though not one that parity forbids, and can shrink the spread between polarisations.", "The onsets share the error of HSE06's gap. In our tests on 150 semiconductors to which it gave 1 to 4 eV, HSE06 missed the measured gap by 0.3 eV on average, and was up to about 1 eV too narrow in ionic ones.", "Coordinates of k are in the reciprocal axes of the conventional cell.", "The remaining notes are on the crystal's structure and ground state.", "Without spin–orbit coupling, a narrow gap in r²SCAN+rVV10 of a compound of Sb, Te, Hg or Tl can be too wide as well as too narrow."], "caution": "Some of these results are doubtful; see the notes after them.", "structure": {"cell": {"a": 12.099, "b": 3.748, "c": 10.623, "beta": 113.85}, "sites": [["Zr", "2a", 0, 0, 0], ["Te", "4i", 0.3335, 0, 0.669], ["S", "4i", -0.0046, 0, 0.24], ["S", "4i", 0.336, 0, 0.4157], ["S", "4i", 0.3385, 0, 0.9173]], "relaxed_in": "r²SCAN+rVV10", "starting_structure": "a calculated one from the Alexandria database"}, "values": {"refractive_index_at_long_wavelengths": 3.57, "electronic_permittivity": 12.7, "refractive_index_at_589_nm": 5.11, "refractive_index_at_589_nm_by_polarisation": {"at 6° from a": 3.54, "along b": 5.61, "nearly perpendicular to the ab plane": 5.9}, "birefringence_at_long_wavelengths": 0.919, "birefringence_at_589_nm": 2.363, "abbe_number": null, "onset_of_direct_absorption_at_1_per_μm_eV": 1.55, "onset_above_band_gap_eV": 0.11, "onset_of_direct_absorption_at_10_per_μm_eV": 1.96, "direct_absorption_at_589_nm_per_μm": 23, "efficiency_of_an_ideal_solar_cell_0.5_μm_thick_by_direct_absorption_percent": 28.6}, "ground_state": {"method": "r²SCAN+rVV10", "program": "dft", "energy_above_hull_meV_per_atom": 103, "magnetic_order": "none"}, "notes_on_the_results": {"notes": ["Every transition is moved up by 0.36 eV, which makes the least direct gap 1.53 eV, as in HSE06. The band gap in HSE06 is 1.44 eV, and without phonons nothing is absorbed between the two.", "The transition across r²SCAN+rVV10's least direct gap, at the zone-boundary point k = (1, 0, 0), is weak: its Kane energy 2|p|²/m is 0.75 eV, as a mean over polarisations. The first transition at that point whose mean Kane energy is 1 eV or more lies 0.12 eV higher.", "Some polarisation reaches 1 per μm at 1.53 eV, and at 1.98 eV all of them do, a spread of 0.45 eV. The first polarisation lies at 39° from c and the last at 17° from a, 89° apart.", "Up to 9 eV, the mean ε₂, smoothed by 0.1 eV, has peaks of 19 at 2.4 eV and 17 at 4.2 eV.", "Light of 589 nm lies above the direct gap, so the index there is the real part of a complex one, which we haven't tested and which can change fast with the wavelength. The mean index doesn't rise from 656 nm to 486, where it is 4.64 and 3.74, so it has no Abbe number.", "Sunlight (AM1.5G) offers 31.1 mA/cm² above the band gap of 1.44 eV, of which a film 500 nm thick on a mirror, with no reflection at its front, absorbs 27.2 by direct transitions. With only the radiative loss of a perfect absorber with that gap, a film's efficiency would be 28.6%.", "Spin–orbit coupling, which is left out, narrows the least direct gap by 0.14 eV, and may move the onsets by as much."]}, "run_times": {"this_property": ["HSE06 single point with band energies (9 atoms, 100 k-points, bands at 6 k-points): 20 s on 16 vCPUs (AMD EPYC).", "r²SCAN+rVV10 single point with independent-particle optics (9 atoms, 108 k-points, 86 bands, k·p interpolation between the k-points): 38 s on 4 vCPUs (AMD EPYC).", "r²SCAN+rVV10 single point with independent-particle optics (9 atoms, 108 k-points, 1 k-point for the optics, 19 empty bands): 25 s on 4 vCPUs (AMD EPYC).", "Together these used 9.5 vCPU-minutes."]}}